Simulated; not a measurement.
{"formula": "BaCo4Sn6", "space_group": "I-42m", "property": "relaxed structure and formation energy", "method": {"name": "r²SCAN", "program": "dft", "known_error": "On magnetic metals in our tests, it missed measured formation enthalpies by 0.08 eV per atom and volumes by 2% on average. Its competing phases and elements may have used any of our builds. Put on one zero, their energies agreed within 0.13 meV per atom in nine of ten, but about one magnetic run in fifty ended in another state."}, "notes": ["A learned potential took the relaxation's first steps, and DFT finished it. No distortion of lower symmetry was looked for, except any that an order of spins or orbitals brings, so the crystal may be unstable against one.", "The values with spin–orbit coupling rest on a further run, with no atom moved and the spins started along c. All the others leave it out.", "The hull is built from a list of measured and predicted phases of these elements, in the same method. Most of those were relaxed by a learned potential and then loosely by DFT, which in a few left the potential's cell as it was.", "In our tests the cohesive energies of 22 transition metals missed by 0.4 eV per atom on average, and a compound carries its elements' errors in proportion.", "The states at the Fermi level are averaged over about 0.1 eV.", "A label such as Sn1 counts that element's sites, in the structure's order.", "Our list of phases has no other structure of this formula, so none was compared.", "r²SCAN puts the magnetic metals Cr, Fe and Co too low in energy beside many of their compounds, so one that has been made can seem unstable, most of all where that element is among its competing phases. In our tests, the formation energies of CoSb, Co₂P, Zr₂Co, HfCo₂, FeGe, FeSi and Cr₃Si lay about 0.1 to 0.2 eV per atom above measured ones, but those of Pt's alloys with Cr or Fe (CrPt₃, FePt, FePt₃ and Fe₃Pt) lay about as far below. r²SCAN puts grey tin, the reference for Sn, about 0.1 eV per atom too far below white tin, the metal (against the real difference in Mehl et al., arXiv:2010.07168). So a metal's formation energy can be about 0.1 eV too high for each Sn atom, as our fit to measured intermetallics also finds, with a wide scatter. That changes its energy above the hull only where elemental Sn is a competing phase.", "r²SCAN can give a metal moments that are too large, or that the real one lacks, and can choose the wrong order."], "values": {"formation_energy_eV_per_atom": -0.048, "energy_above_hull_meV_per_atom": 142, "cohesive_energy_eV_per_atom": 3.73, "band_gap_eV": 0.0, "states_at_fermi_level_per_eV_per_atom": 0.29, "unenhanced_sommerfeld_coefficient_mJ_per_K2_per_mol_of_atoms": 0.69, "density_g_per_cm3": 8.22, "volume_Å3_per_atom": 19.93, "magnetic_order": "ferromagnetic", "kind_of_order_is_decided_in_this_method": true, "net_moment_μB_per_formula_unit": 2.0, "formation_energy_with_spin_orbit_eV_per_atom": -0.048, "band_gap_with_spin_orbit_eV": 0.0, "states_at_fermi_level_with_spin_orbit_per_eV_per_atom": 0.3, "dimensions_of_bonding": 3, "is_polar": false, "nearest_neighbours_Å": {"Co–Sn": 2.53, "Ba–Sn": 3.36}, "neighbours": {"Ba": "12 Sn (4 at 3.36, 4 at 3.42 and 4 at 3.54 Å) and 4 Co at 3.43 Å", "Co": "6 Sn at 2.53 to 2.71 Å, 2 Co at 2.66 Å and 1 Ba at 3.43 Å [1 more Co at 3.01 Å]", "Sn1": "4 Co at 2.71 Å, 4 Sn at 3.11 Å and 2 Ba at 3.42 Å", "Sn2": "4 Co (1 at 2.53, 2 at 2.59 and 1 at 2.67 Å), 2 Sn at 3.11 Å and 2 Ba at 3.36 and 3.54 Å"}, "lowest_mixture_of_other_formulas": [{"formula": "Co", "share_of_atoms": 0.364}, {"formula": "Sn", "share_of_atoms": 0.364}, {"formula": "BaSn2", "space_group": "P-3m1", "share_of_atoms": 0.273, "formation_energy_eV_per_atom": -0.696, "structure_is_from": "the Materials Project"}], "energy_above_that_mixture_meV_per_atom": 142}, "structure": {"cell": {"a": 6.846, "c": 9.353}, "sites": [["Ba", "2a", 0, 0, 0], ["Co", "8i", 0.1554, 0.1554, 0.4149], ["Sn", "4c", 0, 0.5, 0], ["Sn", "8i", 0.1885, 0.1885, 0.6986]], "relaxed_in": "r²SCAN", "before_relaxation": {"source": "a calculated one from the Open Quantum Materials Database", "space_group": "I-42m", "cell": {"a": 6.872, "c": 9.407}, "sites": [["Ba", "2a", 0, 0, 0], ["Co", "8i", 0.1621, 0.1621, 0.418], ["Sn", "4c", 0, 0.5, 0], ["Sn", "8i", 0.1834, 0.1834, 0.7002]]}}, "notes_on_the_results": {"notes": ["The formation energy is relative to bcc Ba, ferromagnetic fcc Co (lower in r²SCAN than its usual form) and grey Sn."]}, "run_times": {"relaxation_and_ground_state": ["The learned potential PET-OMat, first guess at the structure, which DFT may not use (11 atoms): 9 s on 4 vCPUs (Intel Xeon).", "r²SCAN single point, 4 runs (11 atoms): from 12 s (144 k-points, light settings) to 48 s (192 k-points, spin-polarised, light settings) on 4 vCPUs, summing to 1.8 min.", "r²SCAN single point, 12 runs (spin-polarised): from 12 s (11 atoms, 144 k-points, light settings) to 7.5 min (44 atoms, 128 k-points) on 16 vCPUs, summing to 12 min.", "r²SCAN relaxation, 4 runs (spin-polarised): from 42 s (11 atoms, 192 k-points, 6 steps) to 3.5 min (44 atoms, 50 k-points, 6 steps) on 16 vCPUs, summing to 7.3 min.", "r²SCAN single point (11 atoms, 144 k-points, spin-polarised, light settings): 2.0 min on 4 vCPUs (Intel Xeon).", "r²SCAN single point with band energies, 2 runs (11 atoms, 8×8×8 k-mesh, spin-polarised): 22 s (bands at 23 k-points) and 40 s (bands at 106 k-points) on 16 vCPUs (AMD EPYC).", "r²SCAN single point with density of states (11 atoms, 5×5×5 k-mesh, 10×10×10 k-mesh for the density of states, spin-polarised): 21 s on 16 vCPUs (AMD EPYC).", "r²SCAN+SOC single point with density of states (11 atoms, 5×5×5 k-mesh, 10×10×10 k-mesh for the density of states): 64 s on 16 vCPUs (AMD EPYC).", "Together these used 6.1 vCPU-hours."]}}